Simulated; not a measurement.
{"formula": "Y6SnSe3S2", "space_group": "C2/m", "property": "Mössbauer parameters", "of": {"nucleus": "119Sn"}, "method": {"name": "r²SCAN", "program": "dft", "known_error": "In our tests its isomer shifts missed 27 measured ones by 0.12 mm/s on average, and its splittings were typically a quarter off, and too large for tin(II)."}, "notes": ["The parameters are for atoms at rest. Velocities are for the γ ray of 23.87 keV. The splitting has the sign of eQVzz, for the excited level's tabulated quadrupole moment Q of −132 mb (Stone, IAEA, INDC(NDS)-0833, 2021).", "The isomer shift is against CaSnO₃ or SnO₂, from the density at the nucleus by a straight line that is fitted to the measured shifts of 27 sites. How well it ranks similar crystals hasn't been tested.", "Spin–orbit coupling is left out, which can move the gradients at and beside Sn. In our tests it moved some heavy elements' by next to nothing, and Bi's in Bi₂Se₃ by over half."], "structure": {"cell": {"a": 17.868, "b": 4.07, "c": 8.208, "beta": 103.81}, "sites": [["Y", "4i", 0.1698, 0, 0.1039], ["Y", "4i", 0.1735, 0, 0.5725], ["Y", "4i", 0.4941, 0, 0.741], ["Sn", "2a", 0, 0, 0], ["Se", "2c", 0, 0, 0.5], ["Se", "4i", 0.3348, 0, 0.1683], ["S", "4i", 0.3321, 0, 0.6625]], "relaxed_in": "r²SCAN", "starting_structure": "a calculated one from the Alexandria database"}, "values": {"sites": {"Sn": {"isomer_shift_mm_per_s": 1.91, "quadrupole_splitting_mm_per_s": 0.15, "Vzz_1e21_V_per_m2": -1.8, "asymmetry": 0.5, "Vzz_axis": "at 48° to its shortest bond (to Y)"}}}, "ground_state": {"method": "r²SCAN", "program": "dft", "energy_above_hull_meV_per_atom": 44, "magnetic_order": "none"}, "notes_on_the_results": {"notes": ["At Sn, a coarser mesh of k-points changes the quadrupole splitting by 0.01 mm/s.", "By Löwdin's projections, Sn's valence shell holds 1.33 s and 3.38 p electrons, of which the p orbital along the axis of Vzz holds 1.15 electrons, and the two across it 1.12 each on average. These counts move charge from anions to cations, so they compare only between sites with like neighbours, and to about 0.03 electron. In our tests an imbalance of under 0.2 electron followed the gradient poorly. In a few test crystals an s electron was worth about +3.6 mm/s of shift, and a p electron −0.4."]}, "run_times": {"this_property": ["r²SCAN single point with electric field gradients, 2 runs (12 atoms): 14 s (288 k-points) and 25 s (756 k-points) on 16 vCPUs (AMD EPYC).", "r²SCAN single point (12 atoms, 288 k-points): 20 s on 16 vCPUs (AMD EPYC).", "Together these used 16 vCPU-minutes."]}}